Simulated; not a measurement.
{"formula": "EuAg2Al3", "space_group": "P6/mmm", "property": "magnetic ground state among collinear orders", "method": {"name": "r²SCAN", "program": "dft", "known_error": "On compounds whose moments are Eu's in our tests, it told rightly whether a magnet has a net moment or is an antiferromagnet in 40 of 65, gave a net moment to 25 of the 51 antiferromagnets, and gave moments to all 6 that have no magnetic order. Its competing phases and elements may have used any of our builds. Put on one zero, their energies agreed within 0.13 meV per atom in nine of ten, but about one magnetic run in fifty ended in another state."}, "notes": ["The moments are spins alone, and a site's is that within a sphere whose radius is about 0.4 of its atom's shortest bond.", "r²SCAN puts Eu's filled 4f levels too high, which narrows the gap of a compound of divalent Eu or closes it, and its volume can be 5% too small.", "r²SCAN can choose the wrong magnetic order in a metal."], "caution": "Some of these results are doubtful; see the notes after them.", "structure": {"cell": {"a": 5.565, "c": 4.38}, "sites": [["Eu", "1a", 0, 0, 0], ["Ag", "2c", "1/3", "2/3", 0], ["Al", "3g", 0.5, 0, 0.5]], "relaxed_in": "r²SCAN", "starting_structure": "a calculated one from the Materials Project"}, "values": {"magnetic_order": "antiferromagnetic", "kind_of_order_is_decided_in_this_method": true, "net_moment_μB_per_formula_unit": 0.0, "site_moments_μB": {"Eu": [6.8, -6.8]}, "list_of_orders": [{"order": "the ground state's order (spins opposed in all of the Eu–Eu pairs at 4.38 Å and none at 5.57 Å)", "energy_meV_per_magnetic_atom": -27}, {"order": "spins opposed in all of the Eu–Eu pairs at 4.38 Å and 2/3 at 5.57 Å", "energy_meV_per_magnetic_atom": -12.8}, {"order": "spins opposed in none of the Eu–Eu pairs at 4.38 Å and 2/3 at 5.57 Å", "energy_meV_per_magnetic_atom": -12.4}, {"order": "parallel spins", "energy_meV_per_magnetic_atom": 0}]}, "ground_state": {"method": "r²SCAN", "program": "dft", "energy_above_hull_meV_per_atom": 0}, "notes_on_the_results": {"notes": ["By their coarse meshes of k-points, the list's energies can be several meV off.", "Spins are opposed in all of the Eu–Eu pairs at 4.38 Å and in none at 5.57 Å. The spins form alternating (001) layers, 4.4 Å apart.", "This is the lowest state found from four collinear starts. The list's distances and energies, per Eu, are from rougher runs with fewer k-points, on the structure relaxed from parallel spins. With the full k-points, and relaxed only where that promised a gain, this state lies 21 meV per Eu below parallel spins. Relaxing this order promised next to no gain, so its structure is the one to which the parallel start relaxed."]}}